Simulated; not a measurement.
{"formula": "FeNb2O6", "space_group": "Pbcn", "property": "orbital make-up of the electronic states", "method": {"name": "r²SCAN+U (U = 2.5 eV on Fe), with Löwdin's projections of the states", "program": "our DFT code", "known_error": "In our tests on eleven compounds of Cr to Ni, VASP's U, which acts on other orbitals than our DFT code's, gave the d states 1 to 9 points more of the valence edge, in one made the lowest empty state another band's, and moved the d states' centre up by up to 0.4 eV and the anion's p down by up to 0.6 in the five where those were compared, while another choice of orbitals often changes a share by 10 to 60% of itself."}, "notes": ["Our DFT code projects the states on free atoms' orbitals, made orthogonal by Löwdin's method, and our own script averages over energy, so counts and shares are approximate.", "A shell's centre is the mean energy of the middle 80% of its filled states, over all its element's atoms, and its marks are the means around their 10% and 90% points. Its count includes its share of the bonds, so a formally empty shell has one too.", "What a shell has below the lowest energy that is counted, as in the 2s bands of N, O and F, is left out, so its count can be short.", "Energies are from the valence-band top, and states are counted down to −12 eV. A shell may have gaps between its marks, so its centre is a mean and needn't be a level. Weight in a distant band can pull a mark far out, and the centre too.", "The U lowers the filled states of the shell that it acts on and raises the empty ones, so these figures depend on its size.", "The shares of the highest filled and the lowest empty state are means over any states that are degenerate with them. Those within 0.3 eV can differ, since a flatter band nearby can outweigh that state.", "The rest of the states lies in shells that aren't named, such as most elements' outer s, or in no orbital, as between the atoms. Most metals' empty p shells aren't projected on, so their neighbours' counts and shares take in part of that weight.", "The remaining notes are on the crystal's structure and ground state.", "In our tests on oxides, the gap in r²SCAN with a U missed measured ones by 0.5 eV on average, and was about as often too wide as too narrow.", "r²SCAN+U can choose the wrong magnetic order, or give one to a crystal that really has none."], "caution": "The crystal's structure or ground state is in some doubt; see the notes after the results.", "structure": {"cell": {"a": 14.284, "b": 5.765, "c": 5.051}, "sites": [["Fe", "4c", 0, 0.168, 0.25], ["Nb", "8d", 0.1607, 0.3171, 0.7453], ["O", "8d", 0.0807, 0.1155, 0.8985], ["O", "8d", 0.0966, 0.3987, 0.4234], ["O", "8d", 0.2444, 0.3736, 0.0724]], "relaxed_in": "r²SCAN+U (U = 2.5 eV on Fe)", "starting_structure": "a measured one from the Crystallography Open Database"}, "values": {"filled_shells": {"Fe 3d": {"electrons_per_atom": 6.1, "centre_eV": -3.53, "lower_mark_eV": -6.3, "upper_mark_eV": -0.4}, "Nb 4d": {"electrons_per_atom": 2.5, "centre_eV": -5.5, "lower_mark_eV": -6.9, "upper_mark_eV": -3.1}, "O 2p": {"electrons_per_atom": 4.9, "centre_eV": -4.33, "lower_mark_eV": -6.6, "upper_mark_eV": -2.5}}, "shares_within_0.3_eV_of_the_valence_band_top_percent": {"Fe 3d": 88, "O 2p": 7, "Nb 4d": 4, "the rest": 1}, "shares_within_0.3_eV_of_the_conduction_band_bottom_percent": {"Nb 4d": 75, "O 2p": 16, "Fe 3d": 4, "the rest": 5}, "shares_of_the_highest_filled_state_percent": {"Fe 3d": 90, "O 2p": 5, "Nb 4d": 4, "the rest": 1}, "shares_of_the_lowest_empty_state_percent": {"Nb 4d": 74, "O 2p": 14, "Fe 3d": 7, "the rest": 4}}, "ground_state": {"method": "r²SCAN+U", "program": "our DFT code", "energy_above_hull_meV_per_atom": 0, "magnetic_order": "antiferromagnetic", "kind_of_order_is_decided_in_this_method": false}, "notes_on_the_results": {"notes": ["The remaining notes are on the crystal's structure and ground state.", "The magnetic order is undecided, since the lowest states are too close to rank with confidence.", "The gap depends on the order: in r²SCAN+U and on the same k-points, another state, with a net moment of 4.0 μB per formula unit, has a gap that is 0.11 eV narrower.", "The electrons with a U may settle in several states, and this is the lowest that a search found in this cell."]}, "run_times": {"this_property": ["Our DFT code, r²SCAN+U single point with density of states (36 atoms, 75 k-points, 440-point k-mesh for the density of states, spin-polarised): 6.0 min on 16 vCPUs (AMD EPYC)."]}}